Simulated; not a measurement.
{"formula": "CeNiSnH", "space_group": "Pnma", "property": "plasma frequency and Fermi velocity", "method": {"name": "r²SCAN", "program": "The DFT code and BoltzTraP2 26.3.1", "known_error": "In our tests on 28 metals, its plasma frequencies missed the measured ones by 13% in the median and were mostly too high, most of all in the magnets Fe and FeSn, at 1.7 and 2.6 times the measured."}, "notes": ["BoltzTraP2 interpolated the bands from 882 irreducible k-points. The sums over the Fermi surface are at 300 K, without spin–orbit coupling. The plasma frequency is Drude's, unscreened. All electrons are taken to have one mean free path λ, which isn't calculated. Correlations that make electrons heavier are left out.", "These are the figures of the magnetic order that is given, and can change much with that order.", "Where Ce's 4f states lie at the Fermi level, their correlation can make the real velocity and plasma frequency far lower.", "The remaining notes are on the crystal's structure and ground state.", "A measured crystal that otherwise matches it is reported with a distortion to a lower symmetry, which the calculated one lacks.", "r²SCAN leaves the 4f electron of trivalent Ce at the Fermi level, which can make an insulator a metal. A partly filled 4f shell has several states in r²SCAN, and a calculation can end in one that is up to 0.1 eV per atom above the lowest.", "r²SCAN can give a metal moments that are too large, or that the real one lacks, and can choose the wrong order."], "structure": {"cell": {"a": 7.226, "b": 4.414, "c": 8.444}, "sites": [["Ce", "4c", 0.0111, 0.25, 0.192], ["Ni", "4c", 0.281, 0.25, 0.9013], ["Sn", "4c", 0.16, 0.25, 0.5687], ["H", "4c", 0.0639, 0.25, 0.9207]], "relaxed_in": "r²SCAN", "starting_structure": "a measured one, of the deuterated compound, from the Crystallography Open Database"}, "values": {"plasma_frequency_eV": 1.8, "rms_fermi_velocity_1e5_m_per_s": 2.02, "resistivity_times_mean_free_path_1e-16_ohm_m2": 34.4, "lowest_plasma_frequency_eV": 1.55, "highest_plasma_frequency_eV": 2.09, "resistivity_times_mean_free_path_along_best_axis_1e-16_ohm_m2": 27.6, "resistivity_times_mean_free_path_along_worst_axis_1e-16_ohm_m2": 46.9}, "ground_state": {"method": "r²SCAN", "program": "dft", "energy_above_hull_meV_per_atom": 2, "magnetic_order": "antiferromagnetic"}, "notes_on_the_results": {"notes": ["The plasma frequency is 2.09 eV along b, 1.71 along a and 1.55 along c, with a root mean square of 1.80. On their own k-mesh, these sums have 0.51 states per eV and atom at the Fermi level.", "The resistivity times λ is 27.6 × 10⁻¹⁶ Ω m² along b, 33.7 along a and 46.9 along c, with a harmonic mean of 34.4.", "The remaining notes are on the crystal's structure and ground state.", "The crystal's relaxation began in space group Pna2_1 with 16 atoms in the primitive cell, and ended within 0.03 Å of the higher symmetry of space group Pnma."]}, "run_times": {"this_property": ["r²SCAN single point with band energies, 8 runs (16 atoms, 320 k-points, spin-polarised): from 6.5 min (bands at 140 k-points) to 13 min (bands at 320 k-points) on 16 vCPUs (AMD EPYC), summing to 66 min.", "BoltzTraP2, band interpolation and Boltzmann transport, 4 runs (16 atoms, 18 bands): from 4 s (140 irreducible k-points) to 9 s (882 irreducible k-points) on 4 vCPUs (AMD EPYC), summing to 25 s.", "Together these used 18 vCPU-hours."]}}